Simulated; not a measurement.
{"formula": "Na2BiCrSe4", "space_group": "P2/m", "property": "orbital make-up of the electronic states", "method": {"name": "r²SCAN, with Löwdin's projections of the states", "program": "our DFT code", "known_error": "In our tests on 61 crystals, our DFT code and VASP agreed within 0.05 eV on a centre and 1 point on a share nine times in ten, but another choice of orbitals often changes a share by 10 to 60% of itself, and typically moves a centre by 0.1 eV, or by 0.3 for an early metal's d and 0.7 for a metal's p."}, "notes": ["Our DFT code projects the states on free atoms' orbitals, made orthogonal by Löwdin's method, and our own script averages over energy, so counts and shares are approximate.", "A shell's centre is the mean energy of the middle 80% of its filled states, over all its element's atoms, and its marks are the means around their 10% and 90% points. Its count includes its share of the bonds, so a formally empty shell has one too.", "Energies are from the valence-band top, and states are counted down to −17 eV. A shell may have gaps between its marks, so its centre is a mean and needn't be a level. Weight in a distant band can pull a mark far out, and the centre too.", "The shares of the highest filled and the lowest empty state are means over any states that are degenerate with them. Those within 0.3 eV can differ, since a flatter band nearby can outweigh that state.", "The rest of the states lies in shells that aren't named, such as most elements' outer s, or in no orbital, as between the atoms. Most metals' empty p shells aren't projected on, so their neighbours' counts and shares take in part of that weight.", "These states are calculated without spin–orbit coupling, which would split Bi 6p and Se 4p.", "The remaining notes are on the crystal's structure and ground state.", "r²SCAN can choose the wrong magnetic order, or give one to a crystal that really has none."], "caution": "The crystal's structure or ground state is in some doubt; see the notes after the results.", "values": {"filled_shells": {"Bi 6s": {"electrons_per_atom": 2.0, "centre_eV": -10.05, "lower_mark_eV": -13.7, "upper_mark_eV": -2.4}, "Bi 6p": {"electrons_per_atom": 2.3, "centre_eV": null, "lower_mark_eV": null, "upper_mark_eV": -1.9}, "Cr 3d": {"electrons_per_atom": 4.6, "centre_eV": -2.23, "lower_mark_eV": -4.0, "upper_mark_eV": -1.1}, "Se 4p": {"electrons_per_atom": 4.8, "centre_eV": -2.39, "lower_mark_eV": -4.3, "upper_mark_eV": -0.8}}, "shares_within_0.3_eV_of_the_valence_band_top_percent": {"Se 4p": 77, "Bi 6s": 12, "Cr 3d": 7, "Bi 6p": 1, "the rest": 3}, "shares_within_0.3_eV_of_the_conduction_band_bottom_percent": {"Cr 3d": 53, "Se 4p": 33, "Bi 6p": 1, "the rest": 13}, "shares_of_the_highest_filled_state_percent": {"Se 4p": 79, "Bi 6s": 14, "Cr 3d": 3, "the rest": 4}, "shares_of_the_lowest_empty_state_percent": {"Cr 3d": 57, "Se 4p": 26, "the rest": 17}}, "structure": {"cell": {"a": 6.977, "b": 3.979, "c": 7.299, "beta": 108.29}, "sites": [["Na", "1a", 0, 0, 0], ["Na", "1e", 0.5, 0.5, 0], ["Bi", "1f", 0, 0.5, 0.5], ["Cr", "1g", 0.5, 0, 0.5], ["Se", "2m", 0.2742, 0, 0.7277], ["Se", "2n", 0.2913, 0.5, 0.2904]], "relaxed_in": "r²SCAN", "starting_structure": "a calculated one from the Alexandria database"}, "ground_state": {"method": "r²SCAN", "program": "our DFT code", "energy_above_hull_meV_per_atom": 64, "magnetic_order": "antiferromagnetic", "kind_of_order_is_decided_in_this_method": false}, "notes_on_the_results": {"notes": ["Part of Bi 6p lies far down, among the s bands, which pull its lower mark down to −11.6 eV, and can pull its centre too, which comes out at −4.28 eV, so neither is given as a value.", "The remaining notes are on the crystal's structure and ground state.", "The magnetic order is undecided, since the lowest states are too close to rank with confidence.", "The gap depends on the order: in r²SCAN and on the same k-points, another state, with a net moment of 3.0 μB per formula unit, has a gap that is 0.32 eV narrower.", "Without a U, the gap in r²SCAN of a compound with moments on an open d shell can be several times too narrow."]}, "run_times": {"this_property": ["Our DFT code, r²SCAN single point with density of states (16 atoms, 96 k-points, 490-point k-mesh for the density of states, spin-polarised): 74 s on 16 vCPUs (Intel Xeon)."]}}